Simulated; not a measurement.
{"formula": "AlN", "crystal": "AlN", "space_group": "P6_3mc", "property": "how much a point defect lowers the lattice thermal conductivity", "of": {"defect": "Ir on Al's site", "site": "2b (0.3333, 0.6667, 0.0017)", "charge": -1, "unpaired_electrons": 3, "guest's_distance_from_that_site_in_r²SCAN_Å": 0.15, "masses_amu": {"Ir": 192.2, "Al": 27.0}, "1e20_per_cm3_as_percent_of_the_atoms": 0.1}, "series": ["Defects on Al's site in AlN, at a charge of −1, as scatterers of heat", "Ir on Al's site in AlN, at each charge, as a scatterer of heat", "Ir on Al's site in different crystals, at a charge of −1, as a scatterer of heat"], "method": {"programs": "VASP 6.6.1 for the forces, phono3py 4.13 for three-phonon scattering and the Boltzmann equation, FourPhonon 1.3 for four-phonon scattering, and our own scripts for the sum over the three lowest branches, isotope scattering (by Tamura's formula), relaxations, force constants and T-matrix", "steps": ["The defect's spin and starting structure were taken from a separate search of ours in VASP, among several structures. By that search's energies in r²SCAN, set against HSE06's band edges, this is its stable charge for Fermi levels from 3.3 to 4.33 eV above the valence-band top, in a gap of 5.6 eV.", "It was relaxed in r²SCAN in supercells of 72 and 192 sites, and from r²SCAN's structure in HSE06 and in PBEsol in 72, each at that method's own lattice constants, in a uniform background charge, with its spin held. Since one k-point can distort a defect in the small supercell, r²SCAN relaxed it there with 3 symmetric ones, and the force that one alone then leaves was taken out of the other two methods' relaxations. Its distances and stretching constants are given for the large supercell in r²SCAN, and for the small one in the other two. ", "In each of those, force constants were calculated for the guest and its first neighbours, and for any far-moved or spin-bearing atoms and their neighbours, by moves of ±0.02 Å, with symmetry used for equivalent atoms. In r²SCAN's small supercell that was done for the nearest 18 atoms, out to about the second neighbours, and every method takes the outer ones' part from there. HSE06 and PBEsol take the change from the small supercell to the large one from r²SCAN. Further out, to about 9 Å, the change in the force constants comes from the defect's strain and the pure crystal's third-order constants.", "Each phonon's rate of scattering is the T-matrix's, which holds to all orders for one defect in an endless crystal (after Mingo and others, 2010). It's averaged over the defect's orientations, multiplied by the concentration, and added to the phonon's other rates. A rate that is given for a frequency is a weighted mean over the phonons within about 12% of it, each scaled to it as the fourth power (or within about 20% and as the square, for the pure crystal's). So near a sharp resonance it can be far from the rate at that very frequency. Mass and bonds interfere, so their separate parts don't add up to the whole. A resonance here is a frequency at which one scattering channel's phase shift rises through an odd multiple of π/2, where that channel scatters as strongly as it can. It may be sharp or very broad, and is counted only if the shift goes on by at least 0.1π before it falls back. The shifts are found with the crystal's spectrum smoothed over about 0.2% of its highest frequency, so a resonance that needs a sharper feature of that spectrum, such as a flat band's edge, isn't counted. In 200 tests on coarser grids of frequencies and wavevectors, 96% gave the same result within 3%. In the others the lowest resonance moved by up to 60%, or was found on only one grid.", "The pure crystal was relaxed in each method, at 0 K and with no thermal expansion. HSE06's was relaxed in r²SCAN with the hybrid's change in the forces and stress added, as found in a supercell of 72 atoms.", "Its harmonic force constants come from moving each atom by ±0.02 Å, in r²SCAN in a supercell of 192 atoms. HSE06's and PBEsol's are those, plus the method's own difference from r²SCAN in 72 atoms. Each supercell has one k-point, away from Γ, and a cutoff of 420 eV. The dipoles' long-range part has VASP's Born charges in PBEsol, and the electronic permittivity in r²SCAN from our DFT code. It's multiplied by 1.01 in HSE06 and 0.92 in PBEsol, as fitted to their distant force constants.", "Its third- and fourth-order constants were fitted to the forces in small, randomly shaken supercells, in r²SCAN and in PBEsol. HSE06 has no fit of its own. It takes r²SCAN's, with the third order multiplied by 0.99, the ratio of the two methods' cubic forces in one shaken supercell.", "The conductivity is the lattice's alone, with three-phonon, four-phonon and natural isotope scattering, and is a mean over directions unless one is named. Relaxation times were summed over a mesh of 10,625 wavevectors, except in the three lowest branches, which our own script summed over 6,000 distinct ones that crowd towards Γ. There the three- and four-phonon rates are interpolated, with the three-phonon ones near Γ calculated on meshes two and four times as fine. For longer waves than were calculated, both are taken to fall as the square of the frequency. What the full solution of the Boltzmann equation adds to the relaxation times' result was taken from a mesh of 2,025 wavevectors, and the tunnelling between branches was added."], "known_error": "This method missed our pass mark against measurements at 300 K. For 11 impurities that give few free carriers, r²SCAN's added thermal resistivity is typically off by a factor of 1.6, either way, where the mark was 1.5. The worst three are off by 2.5 to 3, and the conductivity itself typically by 22%. Of 21 pairs of their samples that differ clearly, 15 are in the right order. A twelfth impurity gave no result. It's much worse for dopants that give free carriers. For five in Si, 3C-SiC and GaN, the measured added resistivity is typically four times r²SCAN's, and can be far more, probably because the carriers' own scattering is left out. So these values aren't those of a crystal with that many free carriers. The change in the force constants is cut off beyond the nearest atoms, in every method alike. Against r²SCAN's own forces for a frozen sound wave, on ten dopants, that put the bonds' part of the scattering off by about 10% in the middle of the acoustic band, and by a typical factor of 1.5 (2.7 at worst) at the lowest frequencies tested, either way. Against published calculations of 12 defects, r²SCAN's added resistivity is within 40% for nine. For three shallow dopants it's about two to four times smaller than theirs, which we haven't explained."}, "results": {"r²SCAN": {"mean_conductivity_at_300_K_without_free_carriers_W_per_m_K": {"pure": 339, "1e17 per cm³": 335, "1e18 per cm³": 318, "1e19 per cm³": 256, "1e20 per cm³": 113, "1e21 per cm³": 26.2}, "defects_per_cm3_that_lower_it_by": {"a tenth": 2.2e+18, "half": 4.2e+19}, "with_1e20_defects_per_cm3": {"fall_at_300_K_percent": 67, "added_thermal_resistivity_at_300_K_m_K_per_kW": 5.9, "conductivity_at_300_K_with_part_of_the_scattering_W_per_m_K": {"the change of mass alone": 117, "the change of the bonds alone": 156}, "other_conductivities_W_per_m_K": {"across c, at 300 K": {"pure": 347, "with_defects": 112}, "along c, at 300 K": {"pure": 324, "with_defects": 115}, "at 200 K": {"pure": 724, "with_defects": 135}, "at 400 K": {"pure": 219, "with_defects": 95.3}, "at 600 K": {"pure": 129, "with_defects": 72.0}, "with boundaries that limit free paths to 20 nm, at 300 K": {"pure": 36.8, "with_defects": 28.2}, "with boundaries that limit free paths to 100 nm, at 300 K": {"pure": 103, "with_defects": 58.2}, "with boundaries that limit free paths to 1000 nm, at 300 K": {"pure": 227, "with_defects": 88.0}}, "below_which_half_of_the_heat_is_carried_by_relaxation_times_at_300_K": {"frequency_THz": {"pure": 5.4}, "free_path_nm": {"pure": 280}}, "mean_scattering_rates_of_phonons_at_300_K_per_ns": {"2 THz": {"by_the_defects": 640, "by_their_mass_alone": 8.2, "by_their_bonds_alone": 0.58, "in_the_pure_crystal": 3.2}, "3 THz": {"by_the_defects": 35, "by_their_mass_alone": 160, "by_their_bonds_alone": 4.6, "in_the_pure_crystal": 7.0}, "4 THz": {"by_the_defects": 29, "by_their_mass_alone": 530, "by_their_bonds_alone": 110, "in_the_pure_crystal": 13}, "6 THz": {"by_the_defects": 71, "by_their_mass_alone": 86, "by_their_bonds_alone": 100, "in_the_pure_crystal": 32}, "8 THz": {"by_the_defects": 120, "by_their_mass_alone": 56, "by_their_bonds_alone": 120, "in_the_pure_crystal": 63}, "12 THz": {"by_the_defects": 130, "by_their_mass_alone": 76, "by_their_bonds_alone": 110, "in_the_pure_crystal": 150}}}, "lowest_resonance": {"frequency_THz": 1.9}, "the_guest's_neighbours": [{"to": "1 N", "distance_Å": 2.1, "stretching_constant_eV_per_Å2": 7.4}, {"to": "3 N", "distance_Å": 2.15, "stretching_constant_eV_per_Å2": 6.7}], "Al's_neighbours_in_the_pure_crystal": [{"to": "3 N", "distance_Å": 1.89, "stretching_constant_eV_per_Å2": 9.0}, {"to": "1 N", "distance_Å": 1.9, "stretching_constant_eV_per_Å2": 8.2}], "principal_stiffnesses_against_moving_that_atom_alone_eV_per_Å2": {"Ir": [8.7, 8.7, 12.2], "Al in the pure crystal": [20.8, 23.0, 23.0]}}, "HSE06": {"mean_conductivity_at_300_K_without_free_carriers_W_per_m_K": {"pure": 334, "1e17 per cm³": 330, "1e18 per cm³": 314, "1e19 per cm³": 255, "1e20 per cm³": 115, "1e21 per cm³": 26.9}, "defects_per_cm3_that_lower_it_by": {"a tenth": 2.3e+18, "half": 4.5e+19}, "with_1e20_defects_per_cm3": {"fall_at_300_K_percent": 66, "added_thermal_resistivity_at_300_K_m_K_per_kW": 5.7, "conductivity_at_300_K_with_part_of_the_scattering_W_per_m_K": {"the change of mass alone": 116, "the change of the bonds alone": 161}, "other_conductivities_W_per_m_K": {"across c, at 300 K": {"pure": 342, "with_defects": 114}, "along c, at 300 K": {"pure": 320, "with_defects": 118}, "at 200 K": {"pure": 712, "with_defects": 138}, "at 400 K": {"pure": 216, "with_defects": 96.7}, "at 600 K": {"pure": 127, "with_defects": 72.5}, "with boundaries that limit free paths to 20 nm, at 300 K": {"pure": 36.8, "with_defects": 28.7}, "with boundaries that limit free paths to 100 nm, at 300 K": {"pure": 102, "with_defects": 59.6}, "with boundaries that limit free paths to 1000 nm, at 300 K": {"pure": 224, "with_defects": 90.1}}, "below_which_half_of_the_heat_is_carried_by_relaxation_times_at_300_K": {"frequency_THz": {"pure": 5.3}, "free_path_nm": {"pure": 280}}, "mean_scattering_rates_of_phonons_at_300_K_per_ns": {"2 THz": {"by_the_defects": 890, "by_their_mass_alone": 8.6, "by_their_bonds_alone": 0.54, "in_the_pure_crystal": 3.3}, "3 THz": {"by_the_defects": 38, "by_their_mass_alone": 170, "by_their_bonds_alone": 4.0, "in_the_pure_crystal": 7.1}, "4 THz": {"by_the_defects": 30, "by_their_mass_alone": 510, "by_their_bonds_alone": 51, "in_the_pure_crystal": 14}, "6 THz": {"by_the_defects": 63, "by_their_mass_alone": 84, "by_their_bonds_alone": 100, "in_the_pure_crystal": 32}, "8 THz": {"by_the_defects": 110, "by_their_mass_alone": 58, "by_their_bonds_alone": 110, "in_the_pure_crystal": 65}, "12 THz": {"by_the_defects": 120, "by_their_mass_alone": 76, "by_their_bonds_alone": 100, "in_the_pure_crystal": 150}}}, "lowest_resonance": {"frequency_THz": 2.0}, "the_guest's_neighbours": [{"to": "1 N", "distance_Å": 2.1, "stretching_constant_eV_per_Å2": 7.3}, {"to": "3 N", "distance_Å": 2.13, "stretching_constant_eV_per_Å2": 7.3}], "Al's_neighbours_in_the_pure_crystal": [{"to": "3 N", "distance_Å": 1.89, "stretching_constant_eV_per_Å2": 8.8}, {"to": "1 N", "distance_Å": 1.9, "stretching_constant_eV_per_Å2": 7.9}], "principal_stiffnesses_against_moving_that_atom_alone_eV_per_Å2": {"Ir": [9.6, 9.6, 11.8], "Al in the pure crystal": [20.6, 22.8, 22.8]}}, "PBEsol": {"mean_conductivity_at_300_K_without_free_carriers_W_per_m_K": {"pure": 308, "1e17 per cm³": 305, "1e18 per cm³": 291, "1e19 per cm³": 234, "1e20 per cm³": 103, "1e21 per cm³": 24.1}, "defects_per_cm3_that_lower_it_by": {"a tenth": 2.4e+18, "half": 4.3e+19}, "with_1e20_defects_per_cm3": {"fall_at_300_K_percent": 67, "added_thermal_resistivity_at_300_K_m_K_per_kW": 6.5, "conductivity_at_300_K_with_part_of_the_scattering_W_per_m_K": {"the change of mass alone": 109, "the change of the bonds alone": 138}, "other_conductivities_W_per_m_K": {"across c, at 300 K": {"pure": 314, "with_defects": 101}, "along c, at 300 K": {"pure": 297, "with_defects": 107}, "at 200 K": {"pure": 644, "with_defects": 122}, "at 400 K": {"pure": 201, "with_defects": 87.2}, "at 600 K": {"pure": 118, "with_defects": 66.0}, "with boundaries that limit free paths to 20 nm, at 300 K": {"pure": 35.5, "with_defects": 27.0}, "with boundaries that limit free paths to 100 nm, at 300 K": {"pure": 97.6, "with_defects": 54.4}, "with boundaries that limit free paths to 1000 nm, at 300 K": {"pure": 211, "with_defects": 81.4}}, "below_which_half_of_the_heat_is_carried_by_relaxation_times_at_300_K": {"frequency_THz": {"pure": 5.2}, "free_path_nm": {"pure": 260}}, "mean_scattering_rates_of_phonons_at_300_K_per_ns": {"2 THz": {"by_the_defects": 230, "by_their_mass_alone": 11, "by_their_bonds_alone": 0.76, "in_the_pure_crystal": 3.7}, "3 THz": {"by_the_defects": 29, "by_their_mass_alone": 250, "by_their_bonds_alone": 7.4, "in_the_pure_crystal": 7.8}, "4 THz": {"by_the_defects": 30, "by_their_mass_alone": 390, "by_their_bonds_alone": 240, "in_the_pure_crystal": 15}, "6 THz": {"by_the_defects": 97, "by_their_mass_alone": 70, "by_their_bonds_alone": 100, "in_the_pure_crystal": 36}, "8 THz": {"by_the_defects": 130, "by_their_mass_alone": 65, "by_their_bonds_alone": 120, "in_the_pure_crystal": 70}, "12 THz": {"by_the_defects": 120, "by_their_mass_alone": 73, "by_their_bonds_alone": 100, "in_the_pure_crystal": 180}}}, "lowest_resonance": {"frequency_THz": 1.7}, "the_guest's_neighbours": [{"to": "1 N", "distance_Å": 2.07, "stretching_constant_eV_per_Å2": 7.8}, {"to": "3 N", "distance_Å": 2.13, "stretching_constant_eV_per_Å2": 6.4}], "Al's_neighbours_in_the_pure_crystal": [{"to": "3 N", "distance_Å": 1.89, "stretching_constant_eV_per_Å2": 8.8}, {"to": "1 N", "distance_Å": 1.9, "stretching_constant_eV_per_Å2": 7.9}], "principal_stiffnesses_against_moving_that_atom_alone_eV_per_Å2": {"Ir": [7.7, 7.7, 12.7], "Al in the pure crystal": [19.6, 21.8, 21.8]}}}, "agreement": "At 300 K, 1e20 of these defects per cm³ lower the mean conductivity by 67% in r²SCAN, 66% in HSE06 and 67% in PBEsol. So the methods agree closely on the added resistivity, whose largest value is 1.13 times the smallest. Beside that of the Al that it replaces, the guest's mean stiffness is 56% lower in r²SCAN, 53% lower in HSE06 and 56% lower in PBEsol. In r²SCAN and HSE06 the change of mass alone scatters more than that of the bonds; in PBEsol the changes of mass and of the bonds scatter about equally. The lowest resonance is at 1.9 THz in r²SCAN, 2.0 THz in HSE06 and 1.7 THz in PBEsol.", "structure": {"host": {"cell_in_Å": {"r²SCAN": {"a": 3.105, "c": 4.976}, "HSE06": {"a": 3.104, "c": 4.975}, "PBEsol": {"a": 3.113, "c": 4.982}}, "sites_in_r²SCAN": [["Al", "2b", 0.3333, 0.6667, 0.0017], ["N", "2b", 0.3333, 0.6667, 0.3833]], "starting_structure": "a measured one from the Crystallography Open Database"}, "the_guest's_place_in_r²SCAN_as_fractions_of_the_cell": [0.334, 0.667, 0.033], "nearby_atoms_in_r²SCAN_in_Å_from_the_guest_with_x_along_a_and_y_in_the_plane_of_a_and_b": [["Ir", 0.0, 0.0, 0.0], ["N", 0.0, 0.0, 2.1], ["N", 1.72, -0.99, -0.83], ["N", 0.0, 1.98, -0.83], ["N", -1.72, -0.99, -0.83], ["Al", 1.57, -0.91, 2.37], ["Al", 0.0, 1.81, 2.37], ["Al", -1.58, -0.91, 2.37], ["Al", -1.56, 2.69, -0.15], ["Al", 1.55, -2.69, -0.15], ["Al", 3.1, 0.0, -0.15], ["Al", 1.55, 2.69, -0.15], ["Al", -3.11, 0.0, -0.15], ["Al", -1.56, -2.69, -0.15], ["Al", 1.56, -0.9, -2.67], ["Al", 0.0, 1.8, -2.67], ["Al", -1.56, -0.9, -2.67], ["N", 0.0, 0.0, -3.25]]}, "notes": {"on all the methods": ["These values are for this defect alone, spread at random, with no clusters or precipitates. The higher concentrations may be far more than the crystal can dissolve.", "A charged defect comes with free carriers or with other defects that balance its charge, and their own scattering is left out, as is any heat that carriers conduct. For a shallow dopant, the free carriers can scatter more than the dopant does.", "The charge's pull on the ions is included only within the supercell. In 16 tests in r²SCAN, carrying it on to 11 Å by Coulomb's law typically raised the added resistivity by about 10% (from −4 to +21%), so it's probably a little low here, unless other charges screen that pull. The rates at the lowest frequencies typically rose by half, and at most nearly threefold, while some others fell. In 56 more tests it moved the lowest resonance by over 10% in about a tenth, and at most by a factor of two.", "Scattering by the defect's spin, or by its hopping between equivalent distortions, is left out.", "Spin–orbit coupling is left out.", "In r²SCAN, the added resistivity at 1e20 per cm³ changes by 1.8% without the finest mesh of wavevectors, by relaxation times, and by 3.2% if the second neighbours' own force constants come from the strain alone.", "The pure crystal's own force constants and scattering rates were calculated once beforehand, in 203 core-hours, which the runs below leave out.", "VASP prints its BRMIX warning once in a charged cell's first, rough run, since that starts from neutral atoms' density. That one is harmless."]}, "run_times": ["r²SCAN relaxation in VASP, 2 runs (72 to 192 atoms): 807 to 1,307 s each on 32 vCPUs (AMD EPYC, Intel Xeon).", "r²SCAN relaxation in VASP (72 atoms): 176 s on 16 vCPUs (AMD EPYC).", "r²SCAN force constants in VASP, 2 runs (72 atoms): 848 to 2,006 s each on 16 vCPUs (AMD EPYC, Intel Xeon).", "the change in the force constants, and the supercell's stability, 4 runs: 2 s each on 4 vCPUs (AMD EPYC, Intel Xeon).", "r²SCAN force constants in VASP, 4 runs (192 atoms): 1,546 to 4,100 s each on 32 vCPUs (AMD EPYC, Intel Xeon).", "the T-matrix, and the Boltzmann equation in phono3py, 3 runs: 212 to 436 s each on 16 vCPUs (AMD EPYC, Intel Xeon).", "the scattering's phase shifts, for any resonances, 3 runs: 71 to 80 s each on 16 vCPUs (AMD EPYC, Intel Xeon).", "HSE06 relaxation in VASP (72 atoms): 891 s on 16 vCPUs (Intel Xeon).", "HSE06 single point, with the orbitals' phases, in VASP (72 atoms): 379 s on 16 vCPUs (Intel Xeon).", "HSE06 force constants in VASP, 2 runs (72 atoms): 1,094 to 2,163 s each on 16 vCPUs (AMD EPYC, Intel Xeon).", "PBEsol relaxation in VASP (72 atoms): 177 s on 16 vCPUs (AMD EPYC).", "PBEsol force constants in VASP (72 atoms): 805 s on 16 vCPUs (AMD EPYC)."]}